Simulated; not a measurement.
{"formula": "FeB2", "space_group": "Pnma", "property": "refractive index and optical absorption", "method": {"name": "r²SCAN by independent particles, moved to HSE06's gap, without excitons, local fields, phonons or spin–orbit coupling", "program": "dft", "known_error": "In our tests on 54 crystals with direct gaps over 1.2 eV, it missed the refractive index measured below the gap by 3% on average, while Abbe numbers were about a quarter too high, and absorption near the edge was often only half the measured."}, "notes": ["The onsets share the error of HSE06's gap. In our tests on eight compounds of Cr, Fe, Co or Ni without moments, HSE06's gap was always wider than the measured one, by 0.5 to 2.3 eV, about as much as it lay above plain r²SCAN's.", "Coordinates of k are in the reciprocal axes of the conventional cell.", "The remaining notes are on the crystal's structure and ground state.", "r²SCAN puts the magnetic metals Cr, Fe and Co too low in energy beside many of their compounds, so one that has been made can seem unstable, most of all where that element is among its competing phases.", "In an intermetallic compound, boride, carbide or silicide of a transition metal, the gap in r²SCAN can be too wide as well as too narrow."], "caution": "Some of these results are doubtful; see the notes after them.", "values": {"refractive_index_at_long_wavelengths": 4.87, "electronic_permittivity": 23.7, "refractive_index_at_589_nm": 6.92, "refractive_index_at_589_nm_by_polarisation": {"along a": 5.16, "along b": 7.28, "along c": 8.05}, "birefringence_at_long_wavelengths": 0.391, "birefringence_at_589_nm": 2.89, "abbe_number": null, "onset_of_direct_absorption_at_1_per_μm_eV": 1.4, "onset_above_band_gap_eV": 0.23, "onset_of_direct_absorption_at_10_per_μm_eV": 1.62, "direct_absorption_at_589_nm_per_μm": 75, "efficiency_of_an_ideal_solar_cell_0.5_μm_thick_by_direct_absorption_percent": 26.1}, "structure": {"cell": {"a": 4.788, "b": 4.775, "c": 3.714}, "sites": [["Fe", "4c", 0.0194, 0.25, 0.1248], ["B", "8d", 0.1615, 0.0687, 0.607]], "relaxed_in": "r²SCAN", "starting_structure": "a calculated one from the Materials Project"}, "ground_state": {"method": "r²SCAN", "program": "dft", "energy_above_hull_meV_per_atom": 40, "magnetic_order": "none"}, "notes_on_the_results": {"notes": ["Every transition is moved up by 0.62 eV, which makes the least direct gap 1.40 eV, as in HSE06. The band gap in HSE06 is 1.18 eV, and without phonons nothing is absorbed between the two.", "The transition across r²SCAN's least direct gap, at the zone-boundary point k = (0, 0.5, 0.5), is weak: its Kane energy 2|p|²/m is 0.77 eV, as a mean over polarisations (2.3 along a, 0.00 along b and 0.00 along c). Several states lie at each end, and the Kane energy is summed over those at one end. The first transition at that point whose mean Kane energy is 1 eV or more lies 0.69 eV higher.", "Some polarisation reaches 1 per μm at 1.40 eV, and at 1.56 eV all of them do, a spread of 0.16 eV. By axis, it is first reached at 1.40 eV along a, 1.56 eV along b and 1.52 eV along c.", "Up to 8 eV, the mean ε₂, smoothed, has peaks of 39 at 2.2 eV and 11 at 6.4 eV.", "Light of 589 nm lies above the direct gap, so the index there is the real part of a complex one, which we haven't tested and which can change fast with the wavelength. The mean index doesn't rise from 656 nm to 486, where it is 7.06 and 4.55, so it has no Abbe number.", "Sunlight (AM1.5G) offers 41.2 mA/cm² above the band gap of 1.18 eV, of which a film 500 nm thick on a mirror, with no reflection at its front, absorbs 32.4 by direct transitions. With only the radiative loss of a perfect absorber with that gap, a film's efficiency would be 26.1%.", "If this gap lies between the filled and the empty d levels of Fe, HSE06 may overstate it, since in pyrite it sets such levels over 1 eV farther apart than GW does (Zhang and Jiang, 2021, Front. Chem. 9, 747972). The onsets would then be too high, and the index too low."]}, "run_times": {"this_property": ["HSE06 single point with band energies (12 atoms, 250 k-points, bands at 8 k-points): 58 s on 16 vCPUs (AMD EPYC 7R43).", "r²SCAN single point with independent-particle optics, 2 runs (12 atoms, 360 k-points): 15 s (1 k-point for the optics, 35 empty bands) and 2.9 min (45 empty bands) on 4 vCPUs (AMD EPYC).", "Together these used 28 vCPU-minutes."]}}